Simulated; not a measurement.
{"formula": "Ba2PtAu", "space_group": "P2_1/m", "property": "electric field gradients and quadrupole couplings", "method": {"name": "r²SCAN", "program": "dft", "known_error": "These runs use's own PAW data, which differ from the ground state's."}, "notes": ["The gradients are for atoms at rest. Vzz is the tensor's principal value of largest size. A coupling is the size of eQVzz/h, for the isotope's tabulated quadrupole moment Q (Stone, IAEA, INDC(NDS)-0833, 2021). A site's number counts its element's sites in the structure's order.", "Spin–orbit coupling is left out, which can move the gradients at and beside Pt and Au. In our tests it moved some heavy elements' by next to nothing, and Bi's in Bi₂Se₃ by over half.", "We haven't compared a gradient at Pt with measurement, so the known error doesn't cover it."], "caution": "Some of these results are doubtful; see the notes after them.", "values": {"sites": {"Ba1": {"Vzz_1e21_V_per_m2": -1.98, "asymmetry": 0.09, "isotope": "137Ba", "quadrupole_coupling_size_MHz": 11.3, "highest_NQR_line_MHz": 5.65}, "Ba2": {"Vzz_1e21_V_per_m2": -3.1, "asymmetry": 0.92, "isotope": "137Ba", "quadrupole_coupling_size_MHz": 17.7, "highest_NQR_line_MHz": 10.0}, "Pt": {"Vzz_1e21_V_per_m2": 10.4, "asymmetry": 0.07}, "Au": {"Vzz_1e21_V_per_m2": 17.4, "asymmetry": 0.33, "Vzz_axis": "along c", "isotope": "197Au", "quadrupole_coupling_size_MHz": 230, "highest_NQR_line_MHz": 117}}}, "structure": {"cell": {"a": 6.413, "b": 4.749, "c": 8.84, "beta": 110.57}, "sites": [["Ba", "2e", 0.221, 0.25, 0.4376], ["Ba", "2e", 0.2314, 0.25, 0.9249], ["Pt", "2e", 0.6529, 0.25, 0.2876], ["Au", "2e", 0.6584, 0.25, 0.7884]], "relaxed_in": "r²SCAN", "starting_structure": "a calculated one from the Alexandria database"}, "ground_state": {"method": "r²SCAN", "program": "dft", "energy_above_hull_meV_per_atom": 6, "magnetic_order": "none"}, "notes_on_the_results": {"notes": ["By Löwdin's projections in the DFT code, Au's d orbitals hold 9.71 electrons, and dxy + dx²−y² − (dxz + dyz)/2 − dz² is 0.00, with z along the axis of Vzz. These counts move charge from anions to cations, so they compare only between sites with like neighbours, and to about 0.03 electron. A positive imbalance makes Vzz more positive, but uneven p orbitals, which aren't counted, often outweigh it.", "The gradient at Pt is what is left of large parts that cancel.", "The gradient at Au is less sure than the known error says. Those of linear gold(I) were 11 to 38% too small, and those of square-planar gold(III) up to 1.9 mm/s off, most of all where the measured one is near zero.", "At Ba1, Ba2 and Pt, a coarser mesh of k-points may change the gradient by up to a quarter, or by 0.04 × 10²¹ V/m² where it is small.", "Where the asymmetry is near 1, Vzz's sign and axis say little."]}, "run_times": {"this_property": ["r²SCAN single point with electric field gradients (8 atoms, 1,584 k-points): 93 s on 16 vCPUs (Intel Xeon).", "r²SCAN single point with electric field gradients on a coarser k-mesh as a check (8 atoms, 756 k-points): 1.9 min on 4 vCPUs (Intel Xeon).", "r²SCAN single point (8 atoms, 336 k-points): 16 s on 16 vCPUs (AMD EPYC).", "Together these used 37 vCPU-minutes."]}}